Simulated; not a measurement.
{"formula": "C12H12CoN2O6V2", "space_group": "P-1", "property": "band gap", "method": {"name": "HSE06, without phonons or spin–orbit coupling", "program": "dft", "known_error": "In our tests on 44 magnetic insulators of 3d metals, HSE06 missed the measured gap, mostly an edge of absorption, by 0.7 eV on average, and was usually too wide."}, "notes": ["Excitations within a partly filled d shell can absorb light far below this gap.", "Coordinates of k are in the reciprocal axes of the conventional cell.", "The remaining notes are on the crystal's structure and ground state.", "r²SCAN+rVV10 can choose the wrong magnetic order, or give one to a crystal that really has none."], "caution": "The crystal's structure or ground state is in some doubt; see the notes after the results.", "structure": {"cell": {"a": 8.235, "b": 8.358, "c": 10.983, "alpha": 93.42, "beta": 93.44, "gamma": 106}, "sites": [["N", "2i", 0.183, 0.4611, 0.2335], ["N", "2i", 0.1901, 0.2251, 0.8839], ["H", "2i", 0.0221, 0.2782, 0.6478], ["H", "2i", -0.004, 0.5584, 0.1618], ["H", "2i", 0.0383, 0.1194, 0.2848], ["H", "2i", 0.0377, 0.9476, 0.0961], ["H", "2i", 0.0384, 0.7055, 0.5981], ["H", "2i", 0.129, 0.9573, 0.4788], ["H", "2i", 0.2524, 0.7229, 0.6418], ["H", "2i", 0.3413, 0.9749, 0.5213], ["H", "2i", 0.3636, 0.3717, 0.323], ["H", "2i", 0.3657, 0.5356, 0.521], ["H", "2i", 0.4195, 0.3831, 0.8481], ["H", "2i", 0.4422, 0.2209, 0.655], ["Co", "2i", 0.1884, 0.3455, 0.0611], ["V", "2i", 0.2629, 0.7423, 0.9865], ["V", "2i", 0.4237, 0.0792, 0.1818], ["C", "2i", 0.0661, 0.0867, 0.8459], ["C", "2i", 0.0672, 0.9908, 0.7392], ["C", "2i", 0.0677, 0.6485, 0.35], ["C", "2i", 0.0766, 0.5567, 0.2432], ["C", "2i", 0.1673, 0.7461, 0.5693], ["C", "2i", 0.1736, 0.6456, 0.4533], ["C", "2i", 0.2035, 0.0361, 0.6668], ["C", "2i", 0.2141, 0.9339, 0.5522], ["C", "2i", 0.2832, 0.4543, 0.3329], ["C", "2i", 0.2823, 0.5445, 0.443], ["C", "2i", 0.3205, 0.2714, 0.8141], ["C", "2i", 0.3316, 0.181, 0.7063], ["O", "2i", 0.0563, 0.72, 0.9645], ["O", "2i", 0.2962, 0.5552, -0.0054], ["O", "2i", 0.3031, 0.1898, 0.1204], ["O", "2i", 0.3415, 0.8629, 0.1263], ["O", "2i", 0.3648, 0.8436, 0.8638], ["O", "2i", 0.4281, 0.1022, 0.3288]], "relaxed_in": "r²SCAN+rVV10", "starting_structure": "a measured one from the Crystallography Open Database"}, "values": {"band_gap_eV": 3.16, "gap_type": "direct", "valence_top_at": "zone-boundary point k = (−0.5, 0.5, 0.5)", "conduction_bottom_at": "zone-boundary point k = (−0.5, 0.5, 0.5)", "least_direct_gap_eV": 3.16}, "ground_state": {"method": "r²SCAN+rVV10", "program": "dft", "energy_above_hull_meV_per_atom": 154, "band_gap_eV": 1.43, "magnetic_order": "antiferromagnetic"}, "notes_on_the_results": {"notes": ["The remaining notes are on the crystal's structure and ground state.", "Its volume ends 5% smaller than in the measured structure from which it began."]}, "run_times": {"this_property": ["HSE06 single point with band energies (70 atoms, 12 k-points, bands at 6 k-points, spin-polarised): 2.5 min on 32 vCPUs (AMD EPYC)."]}}